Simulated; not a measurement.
{"pair": "Zr–Pd", "atomic_numbers": [40, 46], "series": ["Short-range repulsion between Zr and another atom", "Short-range repulsion between Pd and another atom"], "about": "The energy of two neutral atoms as they're pushed together, over that of the separate atoms in the same method. It sets how an ion scatters and slows in plasma etching, sputtering and implantation. Each value is that of the lowest electronic state found with the nuclei at rest. A real collision can be too fast to stay in that state, and can eject electrons, and in a solid the neighbours change the last few eV.", "method": "All-electron calculations in PySCF, spin-unrestricted, with scalar relativity (spin-free X2C), Gaussian nuclei, density fitting and no spin–orbit coupling. The basis is Dyall's uncontracted all-electron triple-zeta one, to which we added even-tempered diffuse functions, and d and f functions in its gaps. It has no counterpoise correction. Of the functionals, r²SCAN is the main one, and only ωB97M-V has a term for dispersion.", "search": "At each distance r²SCAN searched the spins and the numbers of filled σ, π, δ and φ orbitals, in the like double-zeta basis, with real orbitals and the symmetry C2v. It moved one electron at a time, tried the neighbouring distances' configurations and orbitals, and tried opposite spins on the two atoms. The other methods ranked up to twelve of its configurations within 2 eV of its lowest, in that basis. Its own lowest few and each of theirs were then run in the triple-zeta basis, where each method gives its lowest. They all start from r²SCAN's orbitals, so they can miss a state that it puts higher or lacks, as where Hartree–Fock would part the two spins further, or slide into another of the same symmetry. No solution's stability was tested, so one may be a saddle point, and too high. For each free atom, up to eight within 2 eV were run in every method. A d-block atom was also run from every high-spin filling of its s and d orbitals, and of their hybrids. Under about 100 eV, Hartree–Fock then made a like search of its own for the pair, and gives the lower of its two results. MP2 and CCSD(T) weren't run on that search's states.", "correlated_methods": "CCSD(T) is unrestricted MP2 in the triple-zeta basis, plus the difference between CCSD(T) and MP2 in the double-zeta one, without its highest empty orbitals. For the pair it's the lowest over the configurations that are lowest in r²SCAN, ωB97M-V or MP2. A run with an amplitude over 0.6 has broken down, and isn't counted, for the pair or for an atom. CCSD(T) also needs the same Hartree–Fock determinant in both bases. So under 100 eV it isn't given where a jump in the difference between their MP2 correlation energies suggests otherwise, as at about 0.2% of points. MP2 and CCSD(T) correlate the outer 30 of the 86 electrons, and are given only at distances where a gap still lies between those and the rest. In MP2 tests of four heavy pairs that freeze shallow shells, that raised the repulsion by up to 4% at 20 to 110 eV, and by up to 16% at a few eV.", "formulas": "ZBL, Kr–C and Molière aren't calculations of this pair. They're the general screened Coulomb formulas that simulators of sputtering and implantation use, with the last two on Firsov's screening length, as in SDTrimSP's manual (Mutzke et al., report IPP 2019-02).", "numerical_checks": "A sample of 89 pairs was searched again, about twice as widely. Atoms with open d shells are the hardest to search, and there is one such atom in 39 of those pairs, and two in 14. Of the sample's 1845 distances, the second search was over 0.05 eV lower at 5 (at worst by 0.08 eV, for Mg–La at 2.2 Å, or 4% of its energy of 2.11 eV), and the first at 4 (at worst by 0.12 eV, for Br–Zr at 2 Å, or 7.1% of its energy of -1.67 eV). At 24 test geometries of 12 pairs, a much finer grid, exact integrals on the same density, and dropping fewer nearly dependent functions each moved r²SCAN's repulsion by at most 0.004 eV, and at most 0.7%.", "lab_check": "This sort of pair hasn't been checked against measurements, which we have only for pairs of noble gases. Pairs of noble gases missed our check against 26 curves of 14 pairs, which were fitted to the scattering of fast beams between 1954 and 1974, and mostly come from one review (Leonas, Sov. Phys. Usp. 15, 266 (1973)). At the middles of those curves, from 0.4 to 78 eV, r²SCAN's closest approach is off by a mean 5.4% (the mark was 5%, the signed mean is +3.7% and the worst 13%), CCSD(T)'s by 5.4% and the ZBL formula's by 9.7%. In its changes between pairs, of a mean 0.61 Å, r²SCAN is off by 21% (the mark was a third), with the right sign in 219 of the 222 over 0.1 Å.", "doubts": ["CCSD(T) puts the free Zr atom's configuration that is lowest in r²SCAN 0.7 eV over another. So the two methods' curves end in unlike atoms, and r²SCAN's last few eV are less sure, as are the formulas' errors against them.", "Some of these results are doubtful; see the notes after them."], "free_atoms_in_r²SCAN": {"Zr": {"spin": 4, "highest_filled_level_eV": -3.19, "spin_in_other_methods": {"LDA": 2, "ωB97M-V": 2, "Hartree–Fock": 2, "MP2": 2, "CCSD(T)": 2}}, "Pd": {"spin": 0, "highest_filled_level_eV": -4.03, "spin_in_other_methods": {"Hartree–Fock": 2}}}, "energies_eV": [{"distance_Å": 0.3, "r²SCAN": 10879.4, "LDA": 10852.4, "PBE0": 10872.7, "ωB97M-V": 10879.5, "Hartree–Fock": 10891.5, "ZBL": 11184.3, "Kr–C": 10638.3, "Molière": 11303.2}, {"distance_Å": 0.35, "r²SCAN": 7438.4, "LDA": 7415.8, "PBE0": 7433.2, "ωB97M-V": 7438.9, "Hartree–Fock": 7450.9, "ZBL": 7487.9, "Kr–C": 7113.1, "Molière": 7907.6}, {"distance_Å": 0.4, "r²SCAN": 5221.7, "LDA": 5203.5, "PBE0": 5218.0, "ωB97M-V": 5222.3, "Hartree–Fock": 5233.6, "MP2": 5229.4, "CCSD(T)": 5230.3, "ZBL": 5189.0, "Kr–C": 4911.1, "Molière": 5704.6}, {"distance_Å": 0.45, "r²SCAN": 3672.4, "LDA": 3657.8, "PBE0": 3669.7, "ωB97M-V": 3672.8, "Hartree–Fock": 3681.6, "MP2": 3676.5, "CCSD(T)": 3677.1, "ZBL": 3696.4, "Kr–C": 3479.7, "Molière": 4206.3}, {"distance_Å": 0.5, "r²SCAN": 2665.3, "LDA": 2653.4, "PBE0": 2663.1, "ωB97M-V": 2665.8, "Hartree–Fock": 2671.3, "MP2": 2667.4, "CCSD(T)": 2668.2, "ZBL": 2692.8, "Kr–C": 2519.0, "Molière": 3151.8}, {"distance_Å": 0.6, "r²SCAN": 1515.0, "LDA": 1506.8, "PBE0": 1513.9, "ωB97M-V": 1516.3, "Hartree–Fock": 1520.6, "MP2": 1517.5, "CCSD(T)": 1518.2, "ZBL": 1505.9, "Kr–C": 1390.0, "Molière": 1830.8}, {"distance_Å": 0.7, "r²SCAN": 903.6, "LDA": 896.8, "PBE0": 902.5, "ωB97M-V": 904.5, "Hartree–Fock": 908.0, "MP2": 905.6, "CCSD(T)": 906.1, "ZBL": 887.6, "Kr–C": 808.7, "Molière": 1097.4}, {"distance_Å": 0.8, "r²SCAN": 535.4, "LDA": 530.1, "PBE0": 534.6, "ωB97M-V": 536.2, "Hartree–Fock": 539.2, "MP2": 536.4, "CCSD(T)": 537.0, "ZBL": 543.9, "Kr–C": 489.1, "Molière": 672.2}, {"distance_Å": 0.9, "r²SCAN": 315.9, "LDA": 312.0, "PBE0": 315.4, "ωB97M-V": 316.7, "Hartree–Fock": 318.8, "MP2": 316.2, "CCSD(T)": 316.9, "ZBL": 343.7, "Kr–C": 304.3, "Molière": 418.5}, {"distance_Å": 1.0, "r²SCAN": 189.5, "LDA": 186.4, "PBE0": 189.2, "ωB97M-V": 190.3, "Hartree–Fock": 192.0, "MP2": 189.5, "CCSD(T)": 190.1, "ZBL": 222.8, "Kr–C": 193.5, "Molière": 263.8}, {"distance_Å": 1.1, "r²SCAN": 115.6, "LDA": 113.0, "PBE0": 115.5, "ωB97M-V": 116.5, "Hartree–Fock": 118.2, "MP2": 115.0, "CCSD(T)": 116.0, "ZBL": 147.6, "Kr–C": 125.0, "Molière": 168.0}, {"distance_Å": 1.2, "r²SCAN": 71.1, "LDA": 68.74, "PBE0": 71.11, "ωB97M-V": 72.02, "Hartree–Fock": 73.55, "MP2": 70.23, "CCSD(T)": 71.4, "ZBL": 99.74, "Kr–C": 81.73, "Molière": 107.9}, {"distance_Å": 1.3, "r²SCAN": 43.23, "LDA": 41.06, "PBE0": 43.29, "ωB97M-V": 44.24, "Hartree–Fock": 46.16, "MP2": 42.66, "CCSD(T)": 43.73, "ZBL": 68.61, "Kr–C": 53.97, "Molière": 69.75}, {"distance_Å": 1.4, "r²SCAN": 25.49, "LDA": 23.43, "PBE0": 25.65, "ωB97M-V": 26.55, "Hartree–Fock": 28.77, "MP2": 24.78, "CCSD(T)": 25.94, "ZBL": 47.97, "Kr–C": 35.91, "Molière": 45.37}, {"distance_Å": 1.5, "r²SCAN": 14.27, "LDA": 12.32, "PBE0": 14.53, "ωB97M-V": 15.4, "Hartree–Fock": 17.75, "MP2": 13.48, "CCSD(T)": 14.69, "ZBL": 34.04, "Kr–C": 24.05, "Molière": 29.66}, {"distance_Å": 1.6, "r²SCAN": 7.212, "LDA": 5.363, "PBE0": 7.559, "ωB97M-V": 8.405, "Hartree–Fock": 10.84, "MP2": 6.404, "CCSD(T)": 7.606, "ZBL": 24.49, "Kr–C": 16.19, "Molière": 19.48}, {"distance_Å": 1.8, "r²SCAN": 0.094, "LDA": -1.572, "PBE0": 0.568, "ωB97M-V": 1.399, "Hartree–Fock": 3.84, "MP2": -0.575, "CCSD(T)": 0.442, "ZBL": 13.13, "Kr–C": 7.427, "Molière": 8.497}, {"distance_Å": 2.0, "r²SCAN": -2.491, "LDA": -3.998, "PBE0": -1.964, "ωB97M-V": -1.135, "Hartree–Fock": 1.193, "MP2": -3.023, "CCSD(T)": -2.175, "ZBL": 7.32, "Kr–C": 3.453, "Molière": 3.753}, {"distance_Å": 2.2, "r²SCAN": -3.225, "LDA": -4.577, "PBE0": -2.715, "ωB97M-V": -1.945, "Hartree–Fock": -0.034, "MP2": -2.725, "CCSD(T)": -2.875, "ZBL": 4.209, "Kr–C": 1.623, "Molière": 1.674}], "closest_approach": {"about": "The turning point of a head-on collision with that energy in the centre-of-mass frame, by interpolating each method's energies.", "values": [{"energy_eV": 1, "distance_Å": {"r²SCAN": 1.759, "LDA": 1.701, "PBE0": 1.779, "ωB97M-V": 1.821, "Hartree–Fock": 2.019, "MP2": 1.733, "CCSD(T)": 1.774, "ZBL": 2.758, "Kr–C": 2.329, "Molière": 2.329}, "formulas'_errors_in_%_of_r²SCAN's_distance": {"ZBL": 56.8, "Kr–C": 32.4, "Molière": 32.4}, "of_the_methods_but_Hartree–Fock": {"spread_in_%_of_r²SCAN's_distance": 6.9, "against_ZBL": "all stop the atoms closer together"}}, {"energy_eV": 3, "distance_Å": {"r²SCAN": 1.693, "LDA": 1.649, "PBE0": 1.706, "ωB97M-V": 1.733, "Hartree–Fock": 1.848, "MP2": 1.673, "CCSD(T)": 1.704, "ZBL": 2.327, "Kr–C": 2.037, "Molière": 2.055}, "formulas'_errors_in_%_of_r²SCAN's_distance": {"ZBL": 37.4, "Kr–C": 20.3, "Molière": 21.4}, "of_the_methods_but_Hartree–Fock": {"spread_in_%_of_r²SCAN's_distance": 4.9, "against_ZBL": "all stop the atoms closer together"}}, {"energy_eV": 10, "distance_Å": {"r²SCAN": 1.555, "LDA": 1.528, "PBE0": 1.559, "ωB97M-V": 1.573, "Hartree–Fock": 1.616, "MP2": 1.543, "CCSD(T)": 1.561, "ZBL": 1.892, "Kr–C": 1.723, "Molière": 1.76}, "formulas'_errors_in_%_of_r²SCAN's_distance": {"ZBL": 21.7, "Kr–C": 10.8, "Molière": 13.2}, "of_the_methods_but_Hartree–Fock": {"spread_in_%_of_r²SCAN's_distance": 2.8, "against_ZBL": "all stop the atoms closer together"}}, {"energy_eV": 30, "distance_Å": {"r²SCAN": 1.37, "LDA": 1.357, "PBE0": 1.371, "ωB97M-V": 1.377, "Hartree–Fock": 1.391, "MP2": 1.366, "CCSD(T)": 1.373, "ZBL": 1.538, "Kr–C": 1.445, "Molière": 1.497}, "formulas'_errors_in_%_of_r²SCAN's_distance": {"ZBL": 12.3, "Kr–C": 5.5, "Molière": 9.3}, "of_the_methods_but_Hartree–Fock": {"spread_in_%_of_r²SCAN's_distance": 1.4, "against_ZBL": "all stop the atoms closer together"}}, {"energy_eV": 100, "distance_Å": {"r²SCAN": 1.13, "LDA": 1.125, "PBE0": 1.13, "ωB97M-V": 1.132, "Hartree–Fock": 1.135, "MP2": 1.128, "CCSD(T)": 1.131, "ZBL": 1.199, "Kr–C": 1.152, "Molière": 1.217}, "formulas'_errors_in_%_of_r²SCAN's_distance": {"ZBL": 6.2, "Kr–C": 2.0, "Molière": 7.7}, "of_the_methods_but_Hartree–Fock": {"spread_in_%_of_r²SCAN's_distance": 0.6, "against_ZBL": "all stop the atoms closer together"}}, {"energy_eV": 300, "distance_Å": {"r²SCAN": 0.91, "LDA": 0.908, "PBE0": 0.91, "ωB97M-V": 0.911, "Hartree–Fock": 0.912, "MP2": 0.91, "CCSD(T)": 0.911, "ZBL": 0.931, "Kr–C": 0.903, "Molière": 0.972}, "formulas'_errors_in_%_of_r²SCAN's_distance": {"ZBL": 2.3, "Kr–C": -0.8, "Molière": 6.8}, "of_the_methods_but_Hartree–Fock": {"spread_in_%_of_r²SCAN's_distance": 0.3, "against_ZBL": "all stop the atoms closer together"}}, {"energy_eV": 1000, "distance_Å": {"r²SCAN": 0.68, "LDA": 0.679, "PBE0": 0.68, "ωB97M-V": 0.68, "Hartree–Fock": 0.681, "MP2": 0.681, "CCSD(T)": 0.681, "ZBL": 0.677, "Kr–C": 0.66, "Molière": 0.719}, "formulas'_errors_in_%_of_r²SCAN's_distance": {"ZBL": -0.5, "Kr–C": -3.0, "Molière": 5.6}, "of_the_methods_but_Hartree–Fock": {"spread_in_%_of_r²SCAN's_distance": 0.3, "against_ZBL": "all stop the atoms farther apart"}}, {"energy_eV": 3000, "distance_Å": {"r²SCAN": 0.481, "LDA": 0.4804, "PBE0": 0.4809, "ωB97M-V": 0.4811, "Hartree–Fock": 0.4814, "MP2": 0.4812, "CCSD(T)": 0.4812, "ZBL": 0.4826, "Kr–C": 0.4726, "Molière": 0.509}, "formulas'_errors_in_%_of_r²SCAN's_distance": {"ZBL": 0.3, "Kr–C": -1.8, "Molière": 5.8}, "of_the_methods_but_Hartree–Fock": {"spread_in_%_of_r²SCAN's_distance": 0.2, "against_ZBL": "all stop the atoms closer together"}}]}, "momentum_transfer_cross_section": {"about": "The classical scattering integral of 1 − cos θ over the impact area, at that energy in the centre-of-mass frame, by our own quadrature. A calculated curve counts only where it's positive, so the pair's attraction is left out. The nuclear stopping is the energy that the moving atom loses to one at rest, integrated over the impact area, and so is that area times half its loss in a head-on collision. It's for the elements' mean masses, and leaves out electronic stopping.", "values": [{"energy_eV": 100, "area_Å²": {"r²SCAN": 4.57, "LDA": 4.52, "PBE0": 4.57, "ωB97M-V": 4.58, "Hartree–Fock": 4.6, "MP2": 4.56, "CCSD(T)": 4.58, "ZBL": 5.24, "Kr–C": 4.79, "Molière": 5.27}, "formulas'_errors_in_%_of_r²SCAN's_area": {"ZBL": 14.7, "Kr–C": 4.8, "Molière": 15.4}, "nuclear_stopping": {"Zr on Pd": {"energy_in_the_laboratory_eV": 186, "eV_Å²": {"r²SCAN": 422.0, "ZBL": 484.0}}, "Pd on Zr": {"energy_in_the_laboratory_eV": 217, "eV_Å²": {"r²SCAN": 492.0, "ZBL": 564.0}}}}, {"energy_eV": 300, "area_Å²": {"r²SCAN": 3.03, "LDA": 3.01, "PBE0": 3.02, "ωB97M-V": 3.03, "Hartree–Fock": 3.03, "MP2": 3.03, "CCSD(T)": 3.03, "ZBL": 3.23, "Kr–C": 3.03, "Molière": 3.46}, "formulas'_errors_in_%_of_r²SCAN's_area": {"ZBL": 6.7, "Kr–C": 0.1, "Molière": 14.3}, "nuclear_stopping": {"Zr on Pd": {"energy_in_the_laboratory_eV": 557, "eV_Å²": {"r²SCAN": 838.0, "ZBL": 894.0}}, "Pd on Zr": {"energy_in_the_laboratory_eV": 650, "eV_Å²": {"r²SCAN": 978.0, "ZBL": 1040.0}}}}, {"energy_eV": 1000, "area_Å²": {"r²SCAN": 1.77, "LDA": 1.76, "PBE0": 1.77, "ωB97M-V": 1.77, "Hartree–Fock": 1.77, "MP2": 1.77, "CCSD(T)": 1.77, "ZBL": 1.77, "Kr–C": 1.68, "Molière": 1.98}, "formulas'_errors_in_%_of_r²SCAN's_area": {"ZBL": -0.2, "Kr–C": -5.2, "Molière": 11.9}, "nuclear_stopping": {"Zr on Pd": {"energy_in_the_laboratory_eV": 1857, "eV_Å²": {"r²SCAN": 1630.0, "ZBL": 1630.0}}, "Pd on Zr": {"energy_in_the_laboratory_eV": 2167, "eV_Å²": {"r²SCAN": 1910.0, "ZBL": 1900.0}}}}, {"energy_eV": 3000, "area_Å²": {"r²SCAN": 0.942, "LDA": 0.939, "PBE0": 0.941, "ωB97M-V": 0.942, "Hartree–Fock": 0.943, "MP2": 0.943, "CCSD(T)": 0.943, "ZBL": 0.936, "Kr–C": 0.895, "Molière": 1.06}, "formulas'_errors_in_%_of_r²SCAN's_area": {"ZBL": -0.6, "Kr–C": -4.9, "Molière": 12.2}, "nuclear_stopping": {"Zr on Pd": {"energy_in_the_laboratory_eV": 5572, "eV_Å²": {"r²SCAN": 2610.0, "ZBL": 2590.0}}, "Pd on Zr": {"energy_in_the_laboratory_eV": 6500, "eV_Å²": {"r²SCAN": 3040.0, "ZBL": 3030.0}}}}]}, "electronic_states": {"about": "In r²SCAN. The screening is the energy as a share of the bare nuclei's repulsion. The spin is the excess of electrons with one spin over those with the other, or 2S. Where S² is well over S(S + 1), the determinant mixes several spin states, and its spin needn't be the true ground state's. Other methods' spins are given where their lowest configuration's differs. A dipole is positive if the second atom's end is. The next configuration's energy is over the lowest's, and is given only where one that was run lies within 1 eV. It has to differ in its numbers of σ, π, δ or φ electrons, or of doubly filled orbitals.", "values": [{"distance_Å": 0.3, "screening": 0.123, "electrons": "32 σ, 38 π, 12 δ, 4 φ", "spin": 2, "S²": 2.01, "highest_filled_level_eV": -4.64, "dipole_D": 2.35, "starts_tried": 17}, {"distance_Å": 0.35, "screening": 0.0983, "electrons": "33 σ, 37 π, 12 δ, 4 φ", "spin": 2, "S²": 2.01, "highest_filled_level_eV": -3.71, "dipole_D": -1.64, "next_configuration_eV": 0.17, "starts_tried": 22}, {"distance_Å": 0.4, "screening": 0.0788, "electrons": "34 σ, 36 π, 12 δ, 4 φ", "spin": 0, "S²": 0.76, "highest_filled_level_eV": -2.43, "dipole_D": 1.06, "starts_tried": 29}, {"distance_Å": 0.45, "screening": 0.0624, "electrons": "36 σ, 36 π, 12 δ, 2 φ", "spin": 0, "S²": 1.0, "highest_filled_level_eV": -3.8, "dipole_D": -1.94, "spin_in_other_methods": {"LDA": 2, "PBE0": 2, "ωB97M-V": 2, "Hartree–Fock": 2, "MP2": 2, "CCSD(T)": 2}, "next_configuration_eV": 0.4, "starts_tried": 34}, {"distance_Å": 0.5, "screening": 0.0503, "electrons": "35 σ, 38 π, 13 δ", "spin": 4, "S²": 6.01, "highest_filled_level_eV": -3.88, "dipole_D": -2.57, "spin_in_other_methods": {"LDA": 2, "PBE0": 2, "ωB97M-V": 2, "MP2": 2, "CCSD(T)": 2}, "next_configuration_eV": 0.14, "starts_tried": 33}, {"distance_Å": 0.6, "screening": 0.0343, "electrons": "35 σ, 38 π, 13 δ", "spin": 4, "S²": 6.01, "highest_filled_level_eV": -3.22, "dipole_D": -3.84, "next_configuration_eV": 0.61, "starts_tried": 20}, {"distance_Å": 0.7, "screening": 0.0239, "electrons": "36 σ, 38 π, 12 δ", "spin": 2, "S²": 2.35, "highest_filled_level_eV": -4.09, "dipole_D": -3.66, "spin_in_other_methods": {"Hartree–Fock": 4, "MP2": 4}, "next_configuration_eV": 0.26, "starts_tried": 25}, {"distance_Å": 0.8, "screening": 0.0162, "electrons": "36 σ, 38 π, 12 δ", "spin": 2, "S²": 2.03, "highest_filled_level_eV": -3.97, "dipole_D": -4.37, "next_configuration_eV": 0.91, "starts_tried": 18}, {"distance_Å": 0.9, "screening": 0.0107, "electrons": "36 σ, 38 π, 12 δ", "spin": 2, "S²": 2.03, "highest_filled_level_eV": -3.84, "dipole_D": -4.67, "next_configuration_eV": 0.8, "starts_tried": 16}, {"distance_Å": 1.0, "screening": 0.00715, "electrons": "36 σ, 38 π, 12 δ", "spin": 2, "S²": 2.03, "highest_filled_level_eV": -3.86, "dipole_D": -4.93, "next_configuration_eV": 0.64, "starts_tried": 16}, {"distance_Å": 1.1, "screening": 0.0048, "electrons": "36 σ, 38 π, 12 δ", "spin": 2, "S²": 2.02, "highest_filled_level_eV": -3.87, "dipole_D": -4.94, "next_configuration_eV": 0.36, "starts_tried": 20}, {"distance_Å": 1.2, "screening": 0.00322, "electrons": "36 σ, 38 π, 12 δ", "spin": 2, "S²": 2.06, "highest_filled_level_eV": -3.85, "dipole_D": -4.55, "next_configuration_eV": 0.0, "starts_tried": 25}, {"distance_Å": 1.3, "screening": 0.00212, "electrons": "37 σ, 36 π, 13 δ", "spin": 2, "S²": 2.01, "highest_filled_level_eV": -3.38, "dipole_D": -1.08, "next_configuration_eV": 0.03, "starts_tried": 20}, {"distance_Å": 1.4, "screening": 0.00135, "electrons": "37 σ, 36 π, 13 δ", "spin": 2, "S²": 2.01, "highest_filled_level_eV": -3.43, "dipole_D": -1.36, "next_configuration_eV": 0.26, "starts_tried": 22}, {"distance_Å": 1.5, "screening": 0.000808, "electrons": "37 σ, 36 π, 13 δ", "spin": 2, "S²": 2.01, "highest_filled_level_eV": -3.47, "dipole_D": -1.53, "next_configuration_eV": 0.45, "starts_tried": 21}, {"distance_Å": 1.6, "screening": 0.000436, "electrons": "37 σ, 36 π, 13 δ", "spin": 2, "S²": 2.01, "highest_filled_level_eV": -3.51, "dipole_D": -1.66, "next_configuration_eV": 0.59, "starts_tried": 19}, {"distance_Å": 1.8, "screening": 6.4e-06, "electrons": "37 σ, 36 π, 13 δ", "spin": 2, "S²": 2.02, "highest_filled_level_eV": -3.57, "dipole_D": -1.97, "next_configuration_eV": 0.54, "starts_tried": 18}, {"distance_Å": 2.0, "screening": -0.000188, "electrons": "37 σ, 36 π, 13 δ", "spin": 2, "S²": 2.02, "highest_filled_level_eV": -3.62, "dipole_D": -2.38, "next_configuration_eV": 0.5, "starts_tried": 20}, {"distance_Å": 2.2, "screening": -0.000268, "electrons": "37 σ, 36 π, 13 δ", "spin": 2, "S²": 2.01, "highest_filled_level_eV": -3.61, "dipole_D": -2.63, "next_configuration_eV": 0.32, "starts_tried": 21}]}, "convergence_with_the_basis": [{"distance_Å": 0.5, "r²SCAN_eV": {"double_zeta": 2683.4, "triple_zeta": 2665.3, "quadruple_zeta": 2659.0}, "triple_over_quadruple_in_%": 0.2}, {"distance_Å": 0.9, "r²SCAN_eV": {"double_zeta": 318.5, "triple_zeta": 315.9, "quadruple_zeta": 314.7}, "triple_over_quadruple_in_%": 0.4}, {"distance_Å": 1.4, "r²SCAN_eV": {"double_zeta": 25.89, "triple_zeta": 25.49, "quadruple_zeta": 25.28}, "triple_over_quadruple_in_%": 0.8}, {"distance_Å": 1.6, "r²SCAN_eV": {"double_zeta": 7.412, "triple_zeta": 7.212, "quadruple_zeta": 7.102}, "triple_over_quadruple_in_%": 1.6}], "against_VASP": {"about": "How close VASP's PAW files can come. These are other runs than those above: r²SCAN without spin and with Fermi smearing of 0.3 eV, for the pair and its atoms, so that both codes treat spin and occupations alike. The values are free energies. VASP had its PBE-made files, a cubic box of 11 Å and the stated cutoff. Its error is against PySCF with all electrons, and includes those of its frozen cores, its overlapping spheres, its cutoff and its box, and that of PySCF's basis. The box's reached 3.5% in tests with Cs, at 3 eV. VASP's error is given as a percentage only where the all-electron repulsion is over 3 eV. A null is a run that didn't converge or finish, as VASP's may not where its spheres overlap far.", "values": [{"distance_Å": 1.0, "all_electrons_eV": 189.0, "VASP_eV": {"Zr_sv and Pd at 400 eV": 88.73, "Zr_sv and Pd_pv at 400 eV": 158.4, "Zr_sv_GW and Pd_sv_GW at 900 eV": 201.0}, "error_in_%": {"Zr_sv and Pd at 400 eV": -53.1, "Zr_sv and Pd_pv at 400 eV": -16.2, "Zr_sv_GW and Pd_sv_GW at 900 eV": 6.3}}, {"distance_Å": 1.1, "all_electrons_eV": 115.0, "VASP_eV": {"Zr_sv and Pd at 400 eV": 54.21, "Zr_sv and Pd_pv at 400 eV": 103.9, "Zr_sv_GW and Pd_sv_GW at 900 eV": 121.2}, "error_in_%": {"Zr_sv and Pd at 400 eV": -52.9, "Zr_sv and Pd_pv at 400 eV": -9.6, "Zr_sv_GW and Pd_sv_GW at 900 eV": 5.4}}, {"distance_Å": 1.2, "all_electrons_eV": 70.2, "VASP_eV": {"Zr_sv and Pd at 400 eV": 38.34, "Zr_sv and Pd_pv at 400 eV": 68.75, "Zr_sv_GW and Pd_sv_GW at 900 eV": 72.97}, "error_in_%": {"Zr_sv and Pd at 400 eV": -45.4, "Zr_sv and Pd_pv at 400 eV": -2.1, "Zr_sv_GW and Pd_sv_GW at 900 eV": 3.9}}, {"distance_Å": 1.3, "all_electrons_eV": 42.36, "VASP_eV": {"Zr_sv and Pd at 400 eV": 29.55, "Zr_sv and Pd_pv at 400 eV": 44.13, "Zr_sv_GW and Pd_sv_GW at 900 eV": 43.52}, "error_in_%": {"Zr_sv and Pd at 400 eV": -30.2, "Zr_sv and Pd_pv at 400 eV": 4.2, "Zr_sv_GW and Pd_sv_GW at 900 eV": 2.7}}, {"distance_Å": 1.4, "all_electrons_eV": 24.8, "VASP_eV": {"Zr_sv and Pd at 400 eV": 20.68, "Zr_sv and Pd_pv at 400 eV": 27.04, "Zr_sv_GW and Pd_sv_GW at 900 eV": 25.2}, "error_in_%": {"Zr_sv and Pd at 400 eV": -16.6, "Zr_sv and Pd_pv at 400 eV": 9.1, "Zr_sv_GW and Pd_sv_GW at 900 eV": 1.6}}, {"distance_Å": 1.5, "all_electrons_eV": 13.69, "VASP_eV": {"Zr_sv and Pd at 400 eV": 12.46, "Zr_sv and Pd_pv at 400 eV": 15.6, "Zr_sv_GW and Pd_sv_GW at 900 eV": 13.77}, "error_in_%": {"Zr_sv and Pd at 400 eV": -9.0, "Zr_sv and Pd_pv at 400 eV": 14.0, "Zr_sv_GW and Pd_sv_GW at 900 eV": 0.5}}, {"distance_Å": 1.6, "all_electrons_eV": 6.706, "VASP_eV": {"Zr_sv and Pd at 400 eV": 6.477, "Zr_sv and Pd_pv at 400 eV": 8.124, "Zr_sv_GW and Pd_sv_GW at 900 eV": 6.675}, "error_in_%": {"Zr_sv and Pd at 400 eV": -3.4, "Zr_sv and Pd_pv at 400 eV": 21.1, "Zr_sv_GW and Pd_sv_GW at 900 eV": -0.5}}, {"distance_Å": 1.8, "all_electrons_eV": -0.335, "VASP_eV": {"Zr_sv and Pd at 400 eV": -0.184, "Zr_sv and Pd_pv at 400 eV": 0.242, "Zr_sv_GW and Pd_sv_GW at 900 eV": -0.376}}, {"distance_Å": 2.0, "all_electrons_eV": -2.895, "VASP_eV": {"Zr_sv and Pd at 400 eV": -2.849, "Zr_sv and Pd_pv at 400 eV": -2.745, "Zr_sv_GW and Pd_sv_GW at 900 eV": -2.916}}, {"distance_Å": 2.2, "all_electrons_eV": -3.605, "VASP_eV": {"Zr_sv and Pd at 400 eV": -3.636, "Zr_sv and Pd_pv at 400 eV": -3.586, "Zr_sv_GW and Pd_sv_GW at 900 eV": -3.615}}]}, "notes_on_the_results": {"doubts": ["At 2.2 Å a coupled-cluster amplitude is over 0.25, so one determinant describes the pair poorly, and MP2 and CCSD(T) are less sure there."]}, "run_times": ["a free atom's levels in PySCF, in r²SCAN and then Hartree–Fock, to choose its frozen core, 2 runs (1 atoms): 4 to 7 s each on 16 vCPUs (AMD EPYC).", "all-electron runs of a free atom in PySCF: a search of its configurations in r²SCAN, and then LDA, PBE0, ωB97M-V, Hartree–Fock, MP2 and CCSD(T), 2 runs (1 atoms): 96 to 171 s each on 16 vCPUs (AMD EPYC, Intel Xeon).", "all-electron runs of the pair at each distance in PySCF: a search of its configurations in r²SCAN, and then LDA, PBE0, ωB97M-V, Hartree–Fock, MP2 and CCSD(T) (2 atoms): 9,224 s on 32 vCPUs (AMD EPYC).", "a search of the pair's configurations, in all-electron Hartree–Fock in PySCF (2 atoms): 4,311 s on 16 vCPUs (AMD EPYC).", "all-electron runs of a free atom in PySCF, from each high-spin filling of its s and d orbitals: r²SCAN, LDA, PBE0, ωB97M-V, Hartree–Fock, MP2 and CCSD(T), 2 runs (1 atoms): 70 to 260 s each on 16 vCPUs (AMD EPYC).", "all-electron r²SCAN single points without spin in PySCF, of the pair and its atoms (2 atoms): 227 s on 16 vCPUs (AMD EPYC)."]}